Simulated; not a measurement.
{"formula": "BaCaFe4O7", "space_group": "Cc", "property": "refractive index and optical absorption", "method": {"name": "r²SCAN+U by independent particles, moved to HSE06's gap, without excitons, local fields, phonons or spin–orbit coupling", "program": "dft", "known_error": "We have no test on magnets, and in our tests on 54 other crystals with direct gaps over 1.2 eV, it missed the refractive index measured below the gap by 3% on average."}, "notes": ["In a magnet one shift for all transitions is crude, and those within an ion's own shell, which colour many such crystals, are missing.", "The onsets share the error of HSE06's gap. In our tests on 44 magnetic insulators of 3d metals, HSE06 missed the measured gap, mostly an edge of absorption, by 0.7 eV on average, and was usually too wide.", "The remaining notes are on the crystal's structure and ground state.", "In our tests on oxides, the gap in r²SCAN with a U missed measured ones by 0.5 eV on average, and was about as often too wide as too narrow.", "r²SCAN+U can choose the wrong magnetic order, or give one to a crystal that really has none.", "With a U, an order of the d orbitals can distort a crystal far more than it really does."], "caution": "The crystal's structure or ground state is in some doubt; see the notes after the results.", "structure": {"cell": {"a": 6.433, "b": 10.957, "c": 10.348, "beta": 91.28}, "sites": [["Ba", "4a", 0, 0.1693, 0], ["Ca", "4a", 0.0056, 0.1697, 0.624], ["Fe", "4a", 0.0089, 0.4933, 0.5615], ["Fe", "4a", 0.2656, 0.0868, 0.3144], ["Fe", "4a", 0.2804, 0.4255, 0.8165], ["Fe", "4a", 0.4738, 0.1828, 0.809], ["O", "4a", 0.002, 0.5, 0.2454], ["O", "4a", 0.0421, 0.0166, 0.7771], ["O", "4a", 0.2453, 0.2444, 0.2493], ["O", "4a", 0.269, 0.4592, 0.0025], ["O", "4a", 0.277, 0.2822, 0.7117], ["O", "4a", 0.3046, 0.1023, 0.495], ["O", "4a", 0.4302, 0.1578, 0.9912]], "relaxed_in": "r²SCAN+U (U = 2.5 eV on Fe)", "starting_structure": "a calculated one from the Open Quantum Materials Database"}, "values": {"refractive_index_at_long_wavelengths": 2.03, "electronic_permittivity": 4.11, "refractive_index_at_589_nm": 2.14, "refractive_index_at_589_nm_by_polarisation": {"along c": 2.11, "along b": 2.14, "along a": 2.17}, "birefringence_at_long_wavelengths": 0.012, "birefringence_at_589_nm": 0.06, "abbe_number": null, "onset_of_direct_absorption_at_1_per_μm_eV": 2.4, "onset_above_band_gap_eV": 0.05, "onset_of_direct_absorption_at_10_per_μm_eV": 3.79, "direct_absorption_at_589_nm_per_μm": 0, "efficiency_of_an_ideal_solar_cell_0.5_μm_thick_by_direct_absorption_percent": 12.8}, "ground_state": {"method": "r²SCAN+U", "program": "dft", "energy_above_hull_meV_per_atom": 23, "magnetic_order": "antiferromagnetic"}, "notes_on_the_results": {"notes": ["Every transition is moved up by 0.65 eV, which makes the least direct gap 2.36 eV, as in HSE06. That is also its band gap.", "The transition across r²SCAN+U's least direct gap is forbidden or nearly so: its Kane energy 2|p|²/m is under 0.01 eV. No transition at that point up to 3.0 eV higher has a mean Kane energy of 1 eV.", "The polarisations' onsets lie close together: their spread, from where one reaches 1 per μm to where all do, is 0.06 eV.", "Up to 9 eV, the mean ε₂, smoothed, has peaks of 0.97 at 2.8 eV, 2.5 at 4.5 eV and 3.6 at 6.9 eV.", "The mean index rises by 0.1721 from 656 to 486 nm, for an Abbe number of 6.7, which doesn't count, since the crystal absorbs at or near those wavelengths.", "Sunlight (AM1.5G) offers 8.1 mA/cm² above the band gap of 2.36 eV, of which a film 500 nm thick on a mirror, with no reflection at its front, absorbs 6.8. With only the radiative loss of a perfect absorber with that gap, a film's efficiency would be 12.8%.", "The remaining notes are on the crystal's structure and ground state.", "The crystal's relaxation began in space group P31c with 26 atoms in the primitive cell, and didn't keep that symmetry.", "Started from a learned potential's guess instead, DFT relaxes the crystal into another form, with space group Cc and 13.99 Å³ per atom, which is 3 meV per atom lower.", "The lowest calculated mixture of competing phases rests on the fitted energy of Fe, with which that metal's compounds are usually off by 0.1 eV for each of its atoms, and seldom by over 0.3. Alloys and other metal-rich compounds of Fe are left out in r²SCAN+U, and one of them might lower the mixture."]}, "run_times": {"this_property": ["HSE06 single point with band energies (52 atoms, 6 k-points, bands at 10 k-points, spin-polarised): 6.0 min on 32 vCPUs (AMD EPYC).", "r²SCAN+U single point with independent-particle optics, 2 runs (52 atoms, 54 k-points, spin-polarised): 15 min (1 k-point for the optics, 194 empty bands) and 82 min (275 empty bands) on 16 vCPUs (AMD EPYC).", "Together these used 29 vCPU-hours."]}}